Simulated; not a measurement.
{"formula": "K3La2AcSe6", "space_group": "C2/m", "property": "band gap", "method": {"name": "HSE06, without phonons or spin–orbit coupling, but for the values that name the coupling", "program": "dft", "known_error": "In our tests on 150 semiconductors to which it gave 1 to 4 eV, HSE06 missed the measured gap by 0.3 eV on average, and was up to about 1 eV too narrow in ionic ones."}, "notes": ["The change that spin–orbit coupling makes to the gap is from HSE06 made self-consistent with it.", "In our tests on 16 gaps under 4 eV, HSE06 with the coupling was 0.2 eV narrower than measured on average, and it can be 1 eV narrower in an ionic crystal.", "Coordinates of k are in the reciprocal axes of the conventional cell."], "structure": {"cell": {"a": 7.728, "b": 13.386, "c": 7.975, "beta": 108.86}, "sites": [["K", "2a", 0, 0, 0], ["K", "4g", 0, 0.3341, 0], ["La", "4h", 0, 0.1668, 0.5], ["Ac", "2d", 0, 0.5, 0.5], ["Se", "4i", 0.232, 0, 0.718], ["Se", "8j", 0.243, 0.3297, 0.7179]], "relaxed_in": "r²SCAN+rVV10", "starting_structure": "a calculated one from the Alexandria database"}, "values": {"band_gap_eV": 3.09, "gap_type": "indirect", "valence_top_at": "Γ", "conduction_bottom_at": "zone-boundary point k = (0, 1, 0)", "least_direct_gap_eV": 3.29, "least_direct_gap_at": "zone-boundary point k = (0.5, 0.5, −0.5)", "band_gap_with_spin_orbit_eV": 2.93, "least_direct_gap_with_spin_orbit_eV": 3.23}, "ground_state": {"method": "r²SCAN+rVV10", "program": "dft", "energy_above_hull_meV_per_atom": 2, "band_gap_eV": 2.66, "band_gap_with_spin_orbit_eV": 2.52, "magnetic_order": "none"}, "run_times": {"this_property": ["HSE06 single point with band energies (12 atoms, 3×3×3 k-mesh, bands at 7 k-points): 40 s on 32 vCPUs (Intel Xeon).", "HSE06 single point with band energies (12 atoms, 12 k-points, bands at 1 k-point): 15 s on 16 vCPUs (AMD EPYC).", "HSE06+SOC single point with band energies (12 atoms, 12 k-points, bands at 1 k-point): 9.4 min on 32 vCPUs (Intel Xeon).", "Together these used 5.4 vCPU-hours."]}}